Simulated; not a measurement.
{"formula": "Cs2Au2ThSe4", "space_group": "C2/m", "property": "refractive index and optical absorption", "method": {"name": "r²SCAN+rVV10 by independent particles, moved to HSE06's gap, without excitons, local fields, phonons or spin–orbit coupling", "program": "dft", "known_error": "In our tests on 54 crystals with direct gaps over 1.2 eV, it missed the refractive index measured below the gap by 3% on average, while Abbe numbers were about a quarter too high, and absorption near the edge was often only half the measured."}, "notes": ["If p, d or f levels of Au form a band edge, spin–orbit coupling mixes them, which can brighten a weak or forbidden transition, though not one that parity forbids, and can shrink the spread between polarisations.", "The onsets share the error of HSE06's gap. In our tests on 150 semiconductors to which it gave 1 to 4 eV, HSE06 missed the measured gap by 0.3 eV on average, and was up to about 1 eV too narrow in ionic ones.", "The remaining notes are on the crystal's structure and ground state.", "The gap in r²SCAN+rVV10 is typically 20 to 30% too narrow, by our tests."], "caution": "Some of these results are doubtful; see the notes after them.", "values": {"refractive_index_at_long_wavelengths": 2.6, "electronic_permittivity": 6.74, "refractive_index_at_589_nm": 2.94, "refractive_index_at_589_nm_by_polarisation": {"along c": 2.69, "perpendicular to the bc plane": 3.02, "along b": 3.11}, "birefringence_at_long_wavelengths": 0.306, "birefringence_at_589_nm": 0.416, "abbe_number": null, "onset_of_direct_absorption_at_1_per_μm_eV": 1.79, "onset_above_band_gap_eV": 0.22, "onset_of_direct_absorption_at_10_per_μm_eV": 2.53, "direct_absorption_at_589_nm_per_μm": 2.1, "efficiency_of_an_ideal_solar_cell_0.5_μm_thick_by_direct_absorption_percent": 22.3}, "structure": {"cell": {"a": 16.021, "b": 4.357, "c": 8.287, "beta": 108.5}, "sites": [["Cs", "4i", 0.1399, 0, 0.5835], ["Au", "4i", 0.344, 0, 1.0025], ["Th", "2a", 0, 0, 0], ["Se", "4i", 0.193, 0, 0.1729], ["Se", "4i", 0.5066, 0, 0.758]], "relaxed_in": "r²SCAN+rVV10", "starting_structure": "a calculated one from the Alexandria database"}, "ground_state": {"method": "r²SCAN+rVV10", "program": "dft", "energy_above_hull_meV_per_atom": 59, "magnetic_order": "none"}, "notes_on_the_results": {"notes": ["Every transition is moved up by 0.34 eV, which makes the least direct gap 1.57 eV, as in HSE06. That is also its band gap.", "The transition across r²SCAN+rVV10's least direct gap, at Γ, is weak: its Kane energy 2|p|²/m is 0.06 eV, as a mean over polarisations. The first transition at that point whose mean Kane energy is 1 eV or more lies 0.17 eV higher.", "Some polarisation reaches 1 per μm at 1.74 eV, and at 2.29 eV all of them do, a spread of 0.54 eV. The first polarisation lies along b and the last at 5° from c, 90° apart.", "Up to 9 eV, the mean ε₂, smoothed by 0.1 eV, has peaks of 8.1 at 3.6 eV, 8.3 at 4.1 eV and 6.7 at 7.0 eV.", "Light of 589 nm lies above the direct gap, so the index there is the real part of a complex one, which we haven't tested and which can change fast with the wavelength. The mean index rises by 0.3652 from 656 to 486 nm, for an Abbe number of 5.3, which doesn't count, since the crystal absorbs at or near those wavelengths.", "Sunlight (AM1.5G) offers 26.6 mA/cm² above the band gap of 1.57 eV, of which a film 500 nm thick on a mirror, with no reflection at its front, absorbs 19.2. With only the radiative loss of a perfect absorber with that gap, a film's efficiency would be 22.3%.", "The remaining notes are on the crystal's structure and ground state.", "The crystal's relaxation moved far from the starting structure."]}, "run_times": {"this_property": ["HSE06 single point with band energies (9 atoms, 72 k-points, bands at 2 k-points): 49 s on 16 vCPUs (Intel Xeon).", "r²SCAN+rVV10 single point with independent-particle optics (9 atoms, 80 k-points, 127 bands, k·p interpolation between the k-points): 1.9 min on 4 vCPUs (Intel Xeon).", "r²SCAN+rVV10 single point with independent-particle optics (9 atoms, 80 k-points, 1 k-point for the optics, 27 empty bands): 76 s on 4 vCPUs (Intel Xeon).", "Together these used 26 vCPU-minutes."]}}